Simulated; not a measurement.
{"film": "amorphous In–Ga–Zn oxide (In:Ga:Zn = 1:1:4)", "defect": "one H in an oxygen vacancy", "series": "Single H atoms in oxygen vacancies in amorphous In–Ga–Zn oxide (In:Ga:Zn = 1:1:4), from site to site", "method": "Plane-wave PAW DFT in our DFT code, at the one k-point (¼, ¼, ¼) and at the film's own fixed lattice. r²SCAN found the structures, with the middle of a smooth cutoff at 330 eV in the searches and then at 540 eV. HSE06, DD-PBE0 and HISS are single points at those structures, at 510 eV. DD-PBE0 has 1/ε∞ = 0.272 of exact exchange, by the film's calculated ε∞, and HISS is a double range-separated hybrid. An even number of electrons was relaxed without spin, and then tested for a lower magnetic state in r²SCAN, but in the hybrids only at saddles with a narrow gap. \"HSE06, relaxed\" is no single point, but has each structure converged again in HSE06. At each charge DFT relaxed starting structures about the site, and for a full shell that stayed there a learned potential proposed more. The lowest form at the site was taken, which needn't be the lowest in the cell. Where hops were searched, it then settled, step by step, into any lower minimum that it reaches with its electrons kept, either over less than 0.2 eV or, if that minimum is no hop away, by a way no higher than its lowest hop. Values are for the settled form unless they say otherwise. Only forms with the H on metal were searched, and a hydroxyl beside trapped electrons may lie lower. Further electrons count as the defect's if a metal within 4.2 Å of the H has a good share of them, so their trap may be a new bond beside it. Some starts at −1 moved metals or an O by 1 to 3 Å to make room for one, and how fast such a form arises is unknown. The learned potential followed up only the first round of those starts, and only where that gave a new or lower form. A formation energy has the Fermi level at the conduction edge, counts O from ½O₂ and H from ½H₂ at rest, and has Kumagai and Oba's correction for a charge's images. A level (q/q′) is the Fermi level at which those charges tie. Levels are counted from the same method's conduction edge in the perfect cell, with its atoms at rest, so a negative one is in the gap and a positive one in the band. That edge is at Γ, from a 2×2×2 mesh. Electrons that spread over more than a quarter of the atoms are the band's, and give no value. Atoms' shares and charges, lengths and harmonic wavenumbers are r²SCAN's. A free energy adds the ideal gas and three modes for each atom that comes or goes, and no other change in the film's vibrations or edges. To see whether the glass itself had relaxed, each full shell's form was undone, with any missing O put back in the best of up to 25 holes. A form one hop away wasn't, and may include such a gain. It's the end of one of the lowest few hops, and others may end lower. In, Ga and Zn count as bonded to O within 2.65, 2.35 and 2.5 Å, and to H within 2.45, 2.2 and 2.25. A bond to O is broken or made if it passes that by 0.15 Å on both sides. Coordinates are in Å from the O, the vacant site, the H or the middle of two H.", "film's_making": "The film is modelled by 6 cubic, periodic and stoichiometric cells of 156 atoms, with no surface and no hydrogen of their own. A learned potential cooled each from a melt, at 10 K/ps from 1,900 to 700 K, at no pressure. 2 more of this film's cells were dropped for beginning to crystallise. r²SCAN relaxed the cells to zero pressure, though a cube keeps a shear stress of about 1 GPa, and aged them: it put a vacancy (neutral, and +2) or a proton at each O, or a hydride beside each metal atom, relaxed, undid that and relaxed again, and kept any form that was over 0.04 eV lower with no O–O or metal–metal bond. A wider search can still find lower ones. A sputtered or ALD film isn't made so, and its structure may differ.", "known_errors": "At 34 sites r²SCAN's search was repeated with twice the effort and another seed. Of their 60 forms, 49 kept their energy within 0.05 eV. Seven came out lower, by up to 0.4 eV (about 30% of r²SCAN's gap), and four higher, by up to 0.75. Forms in five compositions were relaxed again in cells eight times as large, in r²SCAN at the lower cutoff and with no new search. Some bare vacancies then gave their electrons to the band, and fell by 0.4 to 1.5 eV (30% of r²SCAN's gap or more), so the small cell can hold forms that a film wouldn't. They were all three neutral ones whose filled level lay within 0.3 eV of the conduction edge, three of 13 from there to 0.7, and seven of nine at +1 within 0.6, but none of 13 deeper forms. With electrons kept at the defect, 39 levels moved by 0.05 eV (root mean square; 4% of that gap), and 81 formation energies by 0.06, but 20 others, in which more than five atoms move over 0.5 Å, by 0.18 (15%). At the same structures, 16 r²SCAN levels differed in VASP by 0.04 eV, and 40 formation energies by 0.07 (root mean squares; 3 and 5% of the gap). From each method's conduction edge, 29 levels lay on average 0.57 eV higher in r²SCAN than in the RPA with G₀W₀'s edge, and 0.40 higher in HSE06 (19 and 14% of G₀W₀'s gap). DD-PBE0's and HISS's differed from the RPA's by 2 and 5% of it (root mean squares), though their gaps are 17% wider. Those tests were made before starts that rearrange the film were added at −1. With about twice the starts, that form's energy then stayed within 0.05 eV at 11 of 16 sites, fell at two, by up to 0.7 eV (about half of r²SCAN's gap), and rose at three, by up to 0.5. In cells eight times as large, 20 forms with two electrons trapped beside one H were relaxed again too. Five of the nine whose filled level lay over r²SCAN's conduction edge or within 0.3 eV of it gave them to the band, but none of 11 deeper ones. With their electrons kept, their levels moved by 0.05 eV (root mean square; 3% of r²SCAN's gap). ", "lab_check": "We found no measured thermodynamic level or formation energy of this defect in an amorphous film, so those and their trends with composition are unchecked. In crystalline ZnO, r²SCAN makes H on an O site a shallow donor, as is observed. Five of hydrogen's harmonic wavenumbers in crystalline ZnO and In₂O₃ were 5.3% from measured ones in r²SCAN (root mean square, with the stretches' anharmonicity taken out), which just misses our bar of 5%. This defect's two were 8% low and 5% high. HSE06's gap of amorphous InGaZnO₄ is 21% under measured ones, and DD-PBE0's and HISS's are 8 to 9% over.", "cell": {"atoms": "In12 Ga12 Zn48 O84", "side_Å": 12.55, "film's_density_g/cm³": 5.7}, "site": "cell 5, site 97 (GaZn2), an O that was chosen at random, apart from its cell's others", "that_O_in_the_perfect_film": {"its_metals_(and_how_many_O_each_has)": "Ga at 1.83 Å (4 O), Zn at 1.94 Å (4 O), Zn at 1.96 Å (4 O)", "Bader_charge_e": -1.3, "electron's_potential_energy_over_the_mean_at_O_eV": 0.04, "atoms_within_3.5_Å_xyz": "O 0.00 0.00 0.00; Ga 0.88 1.38 -0.82; Zn -1.57 -0.54 -1.00; Zn 1.28 -0.96 1.13; O 0.44 2.90 0.18; O 2.16 0.89 1.83; O -0.78 -2.01 -2.11; O 0.17 1.80 -2.47; O 2.69 1.08 -0.97; Zn -1.42 2.59 0.88; O 2.24 -2.12 -0.22; Zn 1.25 -2.25 -1.95; O -2.95 -1.55 0.05; Zn 1.09 2.51 2.06; O -2.84 1.39 1.33; O -2.64 0.78 -2.08"}, "cell's_gap_eV": {"r²SCAN": 1.16, "HSE06": 2.33, "DD-PBE0": 3.24, "HISS": 3.21, "HSE06, relaxed": 2.36}, "calculated_static_permittivity_in_the_correction": 12.2, "charges": [{"charge": "+1", "starting_structures": "28", "hydrogen_is": "H on metal", "hydrogen": [{"nearest_O_Å": 2.808, "its_metals": "Ga at 1.65 Å (3 O), Zn at 1.81 Å (3 O)", "Bader_charge_e": -0.45}], "from_the_chosen_site_Å": 0.39, "film's_change": {"furthest_move": "Zn by 0.94 Å", "move_over_0.5_Å": "3 Zn and 2 O", "bonds_broken": "2 Zn–O", "bonds_made": "3 Zn–O"}, "atoms_within_3.5_Å_xyz": "H 0.00 0.00 0.00; Ga 0.95 1.22 -0.57; Zn -1.47 -0.67 -0.81; O 0.57 2.71 0.48; O 0.31 1.70 -2.21; O -0.59 -2.12 -1.80; O 2.75 0.88 -0.65; Zn -1.33 2.54 1.20; Zn 2.36 -1.37 1.63; O -2.51 0.65 -1.85; O 2.28 0.69 2.18; O -2.75 -1.68 0.28; O -2.64 1.16 1.53; Zn 1.43 -2.45 -1.70; O 2.33 -2.36 0.04", "H's_wavenumbers_cm⁻¹": [1584, 910, 622], "formation_energy_eV": {"r²SCAN": 3.41, "HSE06": 3.51, "DD-PBE0": 3.92, "HISS": 4.12, "HSE06, relaxed": 3.52}, "of_which_the_images'_correction_in_r²SCAN_eV": 0.13, "to_add_for_a_free_energy_eV": {"for its O, against 0.2 bar of O₂": {"100 °C": -0.39}, "for its H, against 0.05 bar of H₂": {"100 °C": 0.31}, "note": "Those two gases can't be in equilibrium together. In H₂, water sets a far lower potential for O, which wasn't calculated."}}, {"charge": "0", "starting_structures": "10, of which 6 gave electrons to the conduction band", "hydrogen_is": "H on metal", "hydrogen": [{"nearest_O_Å": 2.78, "its_metals": "Zn at 1.60 Å (3 O), Zn at 1.89 Å (4 O)", "Bader_charge_e": -0.41}], "trapped_electrons": {"of_the_highest_filled_level": "Ga with 3 O has 30% (and gains 0.56 e), Zn with 4 O has 8% (and gains 0.11 e)", "closest_of_those_metals": "Ga–Zn at 2.90 Å, against 3.13 in the perfect film"}, "from_the_chosen_site_Å": 1.12, "film's_change": {"furthest_move": "O by 0.88 Å", "move_over_0.5_Å": "2 O", "bonds_broken": "2 Zn–O", "bonds_made": "1 In–O and 1 Zn–O"}, "trapped_electrons'_Kohn–Sham_level_eV": {"r²SCAN": -0.08, "HSE06": -0.67, "DD-PBE0": -1.5, "HISS": -1.25, "HSE06, relaxed": -0.65}, "formation_energy_eV": {"r²SCAN": 4.69, "HSE06": 4.69, "DD-PBE0": 4.74, "HISS": 5.09, "HSE06, relaxed": 4.68}}, {"charge": "−1", "starting_structures": "68, of which 39 gave electrons to the conduction band and 5 trapped their charge elsewhere in the film", "hydrogen_is": "H on metal", "hydrogen": [{"nearest_O_Å": 2.716, "its_metals": "Zn at 1.62 Å (3 O), Zn at 1.69 Å (4 O)", "Bader_charge_e": -0.46}], "trapped_electrons": {"of_the_highest_filled_level": "Ga with 3 O has 23% (and gains 0.82 e), Zn with 3 O has 16% (and gains 0.37 e)", "closest_of_those_metals": "Ga–Zn at 2.49 Å, against 3.13 in the perfect film"}, "from_the_chosen_site_Å": 1.71, "film's_change": {"furthest_move": "Zn by 0.91 Å", "move_over_0.5_Å": "1 Zn and 1 O", "bonds_broken": "2 Zn–O"}, "atoms_within_3.5_Å_xyz": "H 0.00 0.00 0.00; Zn 1.58 0.14 0.30; Zn -1.17 -1.10 0.50; Zn -1.16 1.05 -2.02; O -2.15 0.22 1.64; O -2.59 -0.03 -1.06; O 2.51 -0.78 -1.18; O -0.90 -2.78 -0.38; O 2.12 -0.39 2.08; O -0.52 -0.57 -3.08; O 2.22 2.11 0.85; O -0.66 -1.95 2.54; Ga 0.80 2.58 -1.91; Zn 1.50 -0.85 -2.90; Zn -1.60 2.14 2.09", "H's_wavenumbers_cm⁻¹": [1772, 906, 470], "trapped_electrons'_Kohn–Sham_level_eV": {"r²SCAN": -0.42, "HSE06": -1.11, "DD-PBE0": -1.95, "HISS": -1.69, "HSE06, relaxed": -1.11}, "formation_energy_eV": {"r²SCAN": 4.58, "HSE06": 4.3, "DD-PBE0": 3.95, "HISS": 4.34, "HSE06, relaxed": 4.27}, "of_which_the_images'_correction_in_r²SCAN_eV": 0.08, "to_add_for_a_free_energy_eV": {"for its O, against 0.2 bar of O₂": {"100 °C": -0.39}, "for its H, against 0.05 bar of H₂": {"100 °C": 0.31}, "note": "Those two gases can't be in equilibrium together. In H₂, water sets a far lower potential for O, which wasn't calculated."}}], "level_(+1/−1)_from_the_conduction_edge_eV": {"r²SCAN": 0.58, "HSE06": 0.39, "DD-PBE0": 0.02, "HISS": 0.11, "HSE06, relaxed": 0.38}, "stable_charge_at_the_conduction_edge,_before_any_hop": {"r²SCAN": "+1", "HSE06": "+1", "DD-PBE0": "+1", "HISS": "+1", "HSE06, relaxed": "+1"}, "those_methods_agree_on_it": true, "formation_energy_of_this_site's_vacancy_with_no_H,_before_any_settling_elsewhere,_by_charge_eV": {"+2": {"r²SCAN": 3.84, "HSE06": 4.14, "DD-PBE0": 4.95, "HISS": 5.12, "HSE06, relaxed": 4.2}, "0": {"r²SCAN": 4.04, "HSE06": 3.92, "DD-PBE0": 3.97, "HISS": 4.38, "HSE06, relaxed": 3.91}}, "energy_of_filling_it_from_H₂,_for_each_H,_with_electrons_at_the_conduction_edge_eV": {"from charge 0 to +1": {"r²SCAN": -0.62, "HSE06": -0.41, "DD-PBE0": -0.05, "HISS": -0.26, "HSE06, relaxed": -0.39}, "from charge +2 to +1": {"r²SCAN": -0.42, "HSE06": -0.63, "DD-PBE0": -1.03, "HISS": -0.99, "HSE06, relaxed": -0.68}}, "repeats": [{"method": "Exact exchange with RPA correlation in our DFT code, on r²SCAN's orbitals, with a screening cutoff of 200 eV and at the same k-point and structures. The program warns of so coarse a mesh, but in one InGaZnO₄ cell a 2×2×2 one moved a level and two barriers by under 0.01 eV (about 1% of a barrier). The gap and the edge are G₀W₀'s, on r²SCAN, with a 2×2×2 mesh and a screening cutoff of 100 eV, and the images' correction is r²SCAN's.", "cell's_gap_eV": 2.8, "level_(+1/−1)_from_the_conduction_edge_eV": 0.09}], "notes": ["At charge 0, in r²SCAN, the highest filled level lies over the conduction edge or within 0.6 eV of it, so in a larger cell the band may take its electrons."], "note_on_the_runs": "A run of rough relaxations has up to four, with the time of all and the steps of the longest.", "run_times": ["rough r²SCAN relaxations of a search, in our DFT code, 21 runs (156 atoms): 44 to 757 s each on 8 vCPUs (AMD EPYC).", "relaxations with a learned potential, and not DFT, 2 runs (156 atoms): 5 to 6 s each on one shared H100.", "rough r²SCAN relaxations of a search, in our DFT code, 25 runs (156 atoms): 76 to 1,596 s each on 4 vCPUs (AMD EPYC, Intel Xeon).", "r²SCAN relaxation and single point, in our DFT code, 3 runs (156 atoms): 165 to 1,190 s each on 8 vCPUs (AMD EPYC, Intel Xeon).", "single points in HSE06, DD-PBE0, HISS, with the search for lower states, in our DFT code, 2 runs (156 atoms): 46 to 47 s each on one H200.", "HSE06 relaxation and single point, in our DFT code, 2 runs (156 atoms): 18 to 25 s each on one H200.", "r²SCAN force constants by finite differences, in our DFT code, 3 runs (156 atoms): 209 to 454 s each on 8 vCPUs (AMD EPYC, Intel Xeon).", "single points in HSE06, DD-PBE0, HISS, with the search for lower states, in our DFT code, 2 runs (156 atoms): 64 to 96 s each on one H100.", "HSE06 relaxation and single point, in our DFT code, 2 runs (156 atoms): 22 to 58 s each on one H100.", "the molecule O₂ in each method, in our DFT code (2 atoms): 50 s on one H200.", "the molecule H₂ in each method, in our DFT code (2 atoms): 51 s on one H200.", "single point with r²SCAN, then GW, in our DFT code (156 atoms): 33 s on one H200.", "single point with r²SCAN, then the RPA, in our DFT code (156 atoms): 71 s on one H200.", "single point with r²SCAN, then the RPA, in our DFT code (156 atoms): 81 s on one H100.", "r²SCAN relaxation and single point, in our DFT code (156 atoms): 14 s on one H200.", "single points in r²SCAN, HSE06, DD-PBE0, HISS, with the search for lower states, in our DFT code (156 atoms): 105 s on one H200.", "single points in HSE06, with the search for lower states, in our DFT code (156 atoms): 33 s on one H200."]}